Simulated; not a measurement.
{"formula": "Sr2Au6SiAs", "space_group": "Pmmn", "property": "electric field gradients and quadrupole couplings", "method": {"name": "r²SCAN", "program": "dft", "known_error": "These runs use's own PAW data, which differ from the ground state's."}, "notes": ["The gradients are for atoms at rest. Vzz is the tensor's principal value of largest size. A coupling is the size of eQVzz/h, for the isotope's tabulated quadrupole moment Q (Stone, IAEA, INDC(NDS)-0833, 2021). A site's number counts its element's sites in the structure's order.", "Spin–orbit coupling is left out, which can move the gradients at and beside Au. In our tests it moved some heavy elements' by next to nothing, and Bi's in Bi₂Se₃ by over half."], "caution": "Some of these results are doubtful; see the notes after them.", "structure": {"origin_choice": 2, "cell": {"a": 7.034, "b": 8.782, "c": 7.389}, "sites": [["Sr", "4e", 0.25, 0.0126, 0.2468], ["Au", "4e", 0.25, 0.5057, 0.7344], ["Au", "4f", 0.0553, 0.25, 0.9076], ["Au", "4f", 0.5561, 0.25, 0.4638], ["Si", "2a", 0.25, 0.25, 0.5981], ["As", "2b", 0.25, 0.75, 0.9242]], "relaxed_in": "r²SCAN", "starting_structure": "a calculated one from the Alexandria database"}, "values": {"sites": {"Sr": {"Vzz_1e21_V_per_m2": -2.48, "asymmetry": 0.67, "isotope": "87Sr", "quadrupole_coupling_size_MHz": 18.3, "highest_NQR_line_MHz": 2.94}, "Au1": {"Vzz_1e21_V_per_m2": 29.2, "asymmetry": 0.99, "isotope": "197Au", "quadrupole_coupling_size_MHz": 386, "highest_NQR_line_MHz": 222}, "Au2": {"Vzz_1e21_V_per_m2": -29.6, "asymmetry": 0.29, "Vzz_axis": "towards a neighbouring As", "isotope": "197Au", "quadrupole_coupling_size_MHz": 391, "highest_NQR_line_MHz": 198}, "Au3": {"Vzz_1e21_V_per_m2": -31.0, "asymmetry": 0.3, "Vzz_axis": "at 17° to its shortest bond (to Si)", "isotope": "197Au", "quadrupole_coupling_size_MHz": 410, "highest_NQR_line_MHz": 208}, "Si": {"Vzz_1e21_V_per_m2": 1.18, "asymmetry": 0.0}, "As": {"Vzz_1e21_V_per_m2": -6.84, "asymmetry": 0.66, "isotope": "75As", "quadrupole_coupling_size_MHz": 51.4, "highest_NQR_line_MHz": 27.5}}}, "ground_state": {"method": "r²SCAN", "program": "dft", "energy_above_hull_meV_per_atom": 77, "magnetic_order": "none"}, "notes_on_the_results": {"notes": ["By Löwdin's projections in the DFT code, Au1's d orbitals hold 9.66 electrons, and dxy + dx²−y² − (dxz + dyz)/2 − dz² is −0.08, with z along the axis of Vzz; Au2's d orbitals hold 9.67 electrons, and dxy + dx²−y² − (dxz + dyz)/2 − dz² is +0.12, with z along the axis of Vzz; Au3's d orbitals hold 9.68 electrons, and dxy + dx²−y² − (dxz + dyz)/2 − dz² is +0.11, with z along the axis of Vzz. These counts move charge from anions to cations, so they compare only between sites with like neighbours, and to about 0.03 electron. A positive imbalance makes Vzz more positive, but uneven p orbitals, which aren't counted, often outweigh it.", "The gradient at Au1, Au2 and Au3 is less sure than the known error says. Those of linear gold(I) were 11 to 38% too small, and those of square-planar gold(III) up to 1.9 mm/s off, most of all where the measured one is near zero.", "At Sr, Si and As, a coarser mesh of k-points may change the gradient by up to a quarter, or by 0.04 × 10²¹ V/m² where it is small.", "Where the asymmetry is near 1, Vzz's sign and axis say little."]}, "run_times": {"this_property": ["r²SCAN single point with electric field gradients (20 atoms, 420 k-points): 96 s on 16 vCPUs (Intel Xeon).", "r²SCAN single point with electric field gradients on a coarser k-mesh as a check (20 atoms, 200 k-points): 95 s on 4 vCPUs (Intel Xeon).", "r²SCAN single point (20 atoms, 200 k-points): 14 s on 16 vCPUs (AMD EPYC).", "Together these used 36 vCPU-minutes."]}}